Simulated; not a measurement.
{"formula": "Cu3Ga3SiSe8", "space_group": "P-4", "property": "elastic stiffness", "method": {"name": "r²SCAN, from the stresses under strains of about 1% with the atoms relaxed, at 0 K", "program": "dft", "known_error": "In our tests of r²SCAN on semiconductors and insulators without moments, the bulk modulus was typically 6% from the measured one (167 crystals), and the shear modulus 4%, mostly too high (57)."}, "notes": ["The constants are the independent ones, in Voigt's notation, with x along a and y in the plane of a and b.", "The first three moduli are a polycrystal's, as Hill's means of Reuss's and Voigt's bounds, and they give the sound speeds and the Debye temperature. The hydrostatic bulk modulus is a single crystal's, in the limit of zero pressure. The minimum conductivity is Cahill's estimate of what vibrations alone would carry in the same solid fully disordered, at high temperature, and isn't the crystal's.", "An elastically stable crystal can still have unstable vibrations.", "The remaining notes are on the crystal's structure and ground state.", "r²SCAN puts Cu's and Ag's filled d levels too high, so such a compound's gap is typically 0.6 to 1.1 eV too narrow, and can close."], "structure": {"cell": {"a": 5.612, "c": 10.688}, "sites": [["Cu", "1a", 0, 0, 0], ["Cu", "2g", 0, 0.5, 0.2611], ["Ga", "1c", 0.5, 0.5, 0], ["Ga", "2g", 0, 0.5, 0.7418], ["Si", "1b", 0, 0, 0.5], ["Se", "4h", 0.2479, 0.2488, 0.3895], ["Se", "4h", 0.247, 0.7483, 0.1297]], "relaxed_in": "r²SCAN", "starting_structure": "a calculated one from the Materials Project"}, "values": {"bulk_modulus_GPa": 58.0, "shear_modulus_GPa": 30.3, "young_modulus_GPa": 77.5, "poisson_ratio": 0.28, "elastically_stable": true, "elastic_constants_GPa": {"C11": 84.2, "C12": 39.7, "C13": 47.8, "C33": 83.5, "C44": 43.2, "C66": 37.7, "C16": 0.2}, "density_g_per_cm3": 5.23, "hydrostatic_bulk_modulus_GPa": 57.9, "bulk_modulus_bounds_GPa": [57.9, 58.1], "shear_modulus_bounds_GPa": [28.1, 32.6], "universal_anisotropy_index": 0.8, "bulk_over_shear_modulus": 1.91, "young_moduli_along_x_y_z_GPa": [54.2, 54.2, 46.6], "linear_compressibilities_along_x_y_z_per_TPa": [6.18, 6.18, 4.9], "longitudinal_sound_speed_km_per_s": 4.34, "transverse_sound_speed_km_per_s": 2.41, "mean_sound_speed_km_per_s": 2.68, "debye_temperature_K": 283, "minimum_lattice_thermal_conductivity_W_per_m_K": 0.64}, "ground_state": {"method": "r²SCAN", "program": "dft", "energy_above_hull_meV_per_atom": 6, "magnetic_order": "none"}, "run_times": {"this_property": ["r²SCAN relaxation in a fixed cell for the elastic constants, 5 runs (15 atoms, 75 k-points): from 13 s (3 steps) to 48 s (5 steps) on 16 vCPUs (AMD EPYC), summing to 2.8 min."]}}